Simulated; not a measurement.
{"formula": "AgCuSc2O4", "space_group": "P-6m2", "property": "elastic stiffness", "method": {"name": "r²SCAN, from the stresses under strains of about 1% with the atoms relaxed, at 0 K", "program": "dft", "known_error": "In our tests of r²SCAN on semiconductors and insulators without moments, the bulk modulus was typically 6% from the measured one (167 crystals), and the shear modulus 4%, mostly too high (57)."}, "notes": ["The constants are the independent ones, in Voigt's notation, with x along a and y in the plane of a and b.", "The first three moduli are a polycrystal's, as Hill's means of Reuss's and Voigt's bounds, and they give the sound speeds and the Debye temperature. The hydrostatic bulk modulus is a single crystal's, in the limit of zero pressure. The minimum conductivity is Cahill's estimate of what vibrations alone would carry in the same solid fully disordered, at high temperature, and isn't the crystal's.", "An elastically stable crystal can still have unstable vibrations.", "The remaining notes are on the crystal's structure and ground state.", "r²SCAN binds monovalent Cu in oxides too weakly against divalent Cu and the metal, by about 0.1 eV for each Cu atom in our test against measurement. So it makes Cu₂O unstable against CuO and Cu, though the real one is stable.", "r²SCAN puts Cu's and Ag's filled d levels too high, so such a compound's gap is typically 0.8 to 1.5 eV too narrow, and can close."], "caution": "Some of these results are doubtful; see the notes after them.", "values": {"bulk_modulus_GPa": 143, "shear_modulus_GPa": 43.0, "young_modulus_GPa": 117, "poisson_ratio": 0.36, "elastically_stable": true, "elastic_constants_GPa": {"C11": 220, "C12": 70.7, "C13": 93.8, "C33": 373, "C44": 14.3}, "density_g_per_cm3": 5.1, "hydrostatic_bulk_modulus_GPa": 137, "bulk_modulus_bounds_GPa": [137, 148], "shear_modulus_bounds_GPa": [28.3, 57.6], "universal_anisotropy_index": 5.3, "bulk_over_shear_modulus": 3.32, "young_moduli_along_x_y_z_GPa": [185, 185, 312], "linear_compressibilities_along_x_y_z_per_TPa": [3.07, 3.07, 1.14], "longitudinal_sound_speed_km_per_s": 6.26, "transverse_sound_speed_km_per_s": 2.9, "mean_sound_speed_km_per_s": 3.27, "debye_temperature_K": 411, "minimum_lattice_thermal_conductivity_W_per_m_K": 1.2}, "structure": {"cell": {"a": 3.21, "c": 11.877}, "sites": [["Ag", "1a", 0, 0, 0], ["Cu", "1d", "1/3", "2/3", 0.5], ["Sc", "2i", "2/3", "1/3", 0.2608], ["O", "2g", 0, 0, 0.1748], ["O", "2h", "1/3", "2/3", 0.3467]], "relaxed_in": "r²SCAN", "starting_structure": "a calculated one from the Open Quantum Materials Database"}, "ground_state": {"method": "r²SCAN", "program": "dft", "energy_above_hull_meV_per_atom": 59, "magnetic_order": "none"}, "notes_on_the_results": {"notes": ["The crystal is so anisotropic that its polycrystal's shear modulus, and what follows from that, is only a rough guide."]}, "run_times": {"this_property": ["r²SCAN relaxation in a fixed cell for the elastic constants, 3 runs (8 atoms, 243 k-points): from 11 s (1 step) to 15 s (3 steps) on 4 vCPUs (AMD EPYC), summing to 41 s.", "r²SCAN relaxation in a fixed cell for the elastic constants, 2 runs (8 atoms, 243 k-points, 4 steps): 10 to 13 s each on 16 vCPUs (AMD EPYC).", "Together these used 8.9 vCPU-minutes."]}}